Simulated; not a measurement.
{"formula": "Zr2ON2", "space_group": "P1", "property": "band gap", "method": {"name": "HSE06, without phonons or spin–orbit coupling, but for the values that name the coupling", "program": "dft", "known_error": "In our tests on 150 semiconductors to which it gave 1 to 4 eV, HSE06 missed the measured gap by 0.3 eV on average, and was up to about 1 eV too narrow in ionic ones."}, "notes": ["Coordinates of k are in the reciprocal axes of the conventional cell."], "caution": "The crystal's structure or ground state is in some doubt; see the notes after the results.", "structure": {"cell": {"a": 8.763, "b": 8.788, "c": 8.795, "alpha": 109.5, "beta": 109.29, "gamma": 109.51}, "sites": [["Zr", "1a", 0, 0, 0], ["Zr", "1a", 0.002, 0.4952, 0.5029], ["Zr", "1a", 0.0399, 0.7778, 0.3291], ["Zr", "1a", 0.2203, 0.7395, 0.0376], ["Zr", "1a", 0.2459, 0.0341, 0.7829], ["Zr", "1a", 0.2531, 0.5277, 0.2779], ["Zr", "1a", 0.2827, 0.3107, 0.5378], ["Zr", "1a", 0.4676, 0.288, 0.2529], ["Zr", "1a", 0.4974, 0.0606, 0.5712], ["Zr", "1a", 0.5077, 0.5575, 0.0726], ["Zr", "1a", 0.5465, 0.7755, 0.821], ["Zr", "1a", 0.7257, 0.2509, 0.0369], ["Zr", "1a", 0.7554, 0.5294, 0.7891], ["Zr", "1a", 0.7674, 0.029, 0.2883], ["Zr", "1a", 0.7925, 0.8126, 0.5381], ["Zr", "1a", 0.9731, 0.2874, 0.7567], ["O", "1a", 0.2639, 0.9915, 0.024], ["O", "1a", 0.2871, 0.581, 0.5633], ["O", "1a", 0.4755, 0.9743, 0.7674], ["O", "1a", 0.4808, 0.8088, 0.0516], ["O", "1a", 0.5341, 0.2907, 0.5153], ["O", "1a", 0.7087, 0.0187, 0.5115], ["O", "1a", 0.7177, 0.2673, 0.3068], ["O", "1a", 0.9828, 0.7674, 0.058], ["N", "1a", 0.0173, 0.7601, 0.562], ["N", "1a", 0.0239, 0.2574, 0.5221], ["N", "1a", 0.0281, 0.0765, 0.8017], ["N", "1a", 0.2131, 0.2559, 0.258], ["N", "1a", 0.2237, 0.4871, 0.0161], ["N", "1a", 0.2514, 0.0681, 0.5553], ["N", "1a", 0.3017, 0.8035, 0.3201], ["N", "1a", 0.4954, 0.2976, 0.0183], ["N", "1a", 0.5122, 0.5191, 0.8178], ["N", "1a", 0.5281, 0.5617, 0.3354], ["N", "1a", 0.742, 0.7558, 0.7438], ["N", "1a", 0.7595, 0.2963, 0.8268], ["N", "1a", 0.7892, 0.7943, 0.2727], ["N", "1a", 0.7936, 0.0396, 0.0587], ["N", "1a", 0.9803, 0.494, 0.2456], ["N", "1a", 0.9938, 0.5454, 0.757]], "relaxed_in": "r²SCAN", "starting_structure": "a calculated one from the Materials Project"}, "values": {"band_gap_eV": 2.76, "gap_type": "indirect", "valence_top_at": "zone-boundary point k = (0.5, −0.5, 0.5)", "conduction_bottom_at": "Γ", "least_direct_gap_eV": 2.87, "least_direct_gap_at": "Γ", "band_gap_with_spin_orbit_eV": 2.76}, "ground_state": {"method": "r²SCAN", "program": "dft", "energy_above_hull_meV_per_atom": 6, "band_gap_eV": 2.05, "magnetic_order": "none"}, "notes_on_the_results": {"notes": ["Spin–orbit coupling doesn't change the gap in r²SCAN on this structure, and so is taken not to change HSE06's.", "The remaining notes are on the crystal's structure and ground state.", "The crystal lies 6 meV per atom above another structure of this formula, one from the Materials Project in space group P1 too but with its atoms arranged differently."]}, "run_times": {"this_property": ["HSE06 single point with band energies (40 atoms, 3×3×3 k-mesh, bands at 8 k-points): 50 s on 32 vCPUs (AMD EPYC).", "r²SCAN+SOC single point with band energies (40 atoms, 3×3×3 k-mesh, with a search for the band edges over many further k-points): 5.7 min on 16 vCPUs (Intel Xeon).", "Together these used 2.0 vCPU-hours.", "Of these, the runs added for a study of the band edges with spin–orbit coupling (methods run: r²SCAN+SOC) used 91 vCPU-minutes.", "A calculation may also rest on runs that weren't added for it."]}}